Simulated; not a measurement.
{"formula": "Al2SiSe", "space_group": "I-42d", "property": "Seebeck coefficient against doping and temperature", "of": {"carriers": "electrons"}, "method": {"name": "Boltzmann equation at a constant relaxation time, on HSE06's bands with spin–orbit coupling, as our own script fitted them to its levels and r²SCAN's", "program": "The DFT code and BoltzTraP2 26.3.1", "known_error": "In our only tests with gaps over 1 eV in r²SCAN, on three oxides and TiCoSb, whose gaps reach 2.2 eV, it fell short of all 14 measured coefficients, typically by a third."}, "notes": ["BoltzTraP2 interpolated the bands from 332 k-points that symmetry leaves distinct, and misses further points near the edges by about 2 meV.", "Each mass is that of one parabolic band with as many electrons and the same conductivity or Seebeck coefficient.", "The values without an axis are for grains of all orientations side by side.", "While one sign of carrier conducts, the coefficient depends on how the relaxation time changes with energy, and not on its length. The second set of values has scattering in proportion to the density of states, which in doped crystals missed measurements by more, nearly always falling short, and sometimes had the wrong sign.", "Doping only moves the Fermi level in the static crystal's bands, which is crude at 10²¹ per cm³. Phonon drag and polarons are left out, and whether the crystal can be so doped or so heated isn't calculated.", "The remaining notes are on the crystal's structure and ground state.", "The gap in r²SCAN is typically 20 to 30% too narrow, by our tests."], "caution": "Some of these results are doubtful; see the notes after them.", "structure": {"cell": {"a": 5.702, "c": 11.528}, "sites": [["Al", "8d", 0.2298, 0.25, 0.125], ["Si", "4a", 0, 0, 0], ["Se", "4b", 0, 0, 0.5]], "relaxed_in": "r²SCAN", "starting_structure": "a calculated one from the Alexandria database"}, "values": {"net_doping_per_cm3": [1e+18, 1e+19, 1e+20, 1e+21], "seebeck_coefficient_microvolt_per_K": {"300 K": [-436, -246, -100, -27], "600 K": [-547, -351, -175, -57], "900 K": [-612, -415, -228, -87]}, "seebeck_coefficient_with_scattering_by_density_of_states_microvolt_per_K": {"300 K": [-371, -186, -51, -12], "600 K": [-471, -276, -108, -26], "900 K": [-532, -336, -155, -40]}, "seebeck_coefficient_by_axis_microvolt_per_K": {"a": {"300 K": [-438, -247, -106, -29], "600 K": [-554, -359, -183, -59], "900 K": [-621, -424, -237, -90]}, "c": {"300 K": [-433, -244, -91, -22], "600 K": [-533, -336, -157, -48], "900 K": [-590, -393, -205, -77]}}, "conductivity_over_relaxation_time_1e18_per_ohm_m_s": {"300 K": [0.066, 0.65, 6.3, 50], "600 K": [0.063, 0.63, 6.1, 50], "900 K": [0.06, 0.59, 5.8, 49]}, "conductivity_over_relaxation_time_by_axis_1e18_per_ohm_m_s": {"a": {"300 K": [0.063, 0.63, 6.2, 59], "600 K": [0.062, 0.62, 6.2, 57], "900 K": [0.062, 0.62, 6.1, 56]}, "c": {"300 K": [0.071, 0.69, 6.5, 34], "600 K": [0.063, 0.63, 5.8, 34], "900 K": [0.055, 0.55, 5.1, 33]}}, "undoped_seebeck_coefficient_microvolt_per_K": {"900 K": -288}, "undoped_seebeck_coefficient_with_scattering_by_density_of_states_microvolt_per_K": {"900 K": -899}, "undoped_seebeck_coefficient_by_axis_microvolt_per_K": {"a": {"900 K": -302}, "c": {"900 K": -259}}, "undoped_conductivity_over_relaxation_time_1e18_per_ohm_m_s": {"900 K": 0.00023}, "undoped_conductivity_over_relaxation_time_by_axis_1e18_per_ohm_m_s": {"a": {"900 K": 0.00024}, "c": {"900 K": 0.00022}}, "undoped_carriers_of_each_sign_per_cm3": {"900 K": 2600000000000000.0}, "fermi_level_above_the_conduction_band_bottom_eV": {"300 K": [-0.06, 0.0, 0.11, 0.4], "600 K": [-0.19, -0.07, 0.08, 0.39], "900 K": [-0.34, -0.16, 0.04, 0.37]}, "conductivity_mass_in_electron_masses": {"300 K": [0.43, 0.43, 0.45, 0.56], "600 K": [0.45, 0.45, 0.46, 0.57], "900 K": [0.47, 0.47, 0.49, 0.58]}, "seebeck_mass_in_electron_masses": {"300 K": [0.64, 0.66, 0.78, 0.91], "600 K": [0.76, 0.76, 0.83, 0.96], "900 K": [0.83, 0.84, 0.87, 1.0]}, "highest_power_factor_over_relaxation_time_1e10_W_per_m_K2_s": {"300 K": 6.6, "600 K": 21, "900 K": 39}, "doping_at_that_power_factor_per_cm3": {"300 K": 2e+20, "600 K": 3e+20, "900 K": 4e+20}, "seebeck_coefficient_at_that_power_factor_microvolt_per_K": {"300 K": -77, "600 K": -117, "900 K": -127}, "with_a_coefficient_of_at_least_100_microvolt_per_K": {"highest_power_factor_over_relaxation_time_1e10_W_per_m_K2_s": {"300 K": 6.4}, "doping_at_that_power_factor_per_cm3": {"300 K": 1e+20}, "seebeck_coefficient_at_that_power_factor_microvolt_per_K": {"300 K": -100}}, "gap_of_these_bands_eV": 1.77}, "ground_state": {"method": "r²SCAN", "program": "dft", "energy_above_hull_meV_per_atom": 71, "magnetic_order": "none"}, "notes_on_the_results": {"notes": ["The bands are r²SCAN's, corrected by a fit to HSE06's own levels at 42 k-points. Near the edges the fit misses a point that is left out of it by about 2 meV, on average.", "The bands have a gap of 1.77 eV, against a gap of 1.45 eV in r²SCAN with spin–orbit coupling.", "Within 0.3 eV of their bottom, the conduction bands have minima at a point near k = (0, 0, 0.94) (one valley) and at Γ (one valley, 0.11 eV higher). Here k is in the reciprocal axes of the conventional cell. Valleys with a barrier of under 15 meV between them count as one.", "The undoped values hang on the gap, and the coefficient above all on the assumption that electrons and holes have the same relaxation time. At 900 K they hold only for a perfect crystal, since a real one's defects can outnumber so few carriers. At 900 K the coefficient can be tens of μV/K off, since the sums count no state over 18 kT from the Fermi level. At 300 and 600 K the gap is too wide for the sums to give them.", "The highest power factor is sought among the dopings of 10¹⁷ to 10²¹ per cm³ that give the coefficient the carriers' own sign, and leave the Fermi level within 0.5 eV of the gap. At 300 K its coefficient is under 100 μV/K in size, so the carriers' own conduction of heat would leave a poor thermoelectric."]}, "run_times": {"this_property": ["r²SCAN+SOC single point with band energies, 3 runs (8 atoms, 75 k-points): from 12 s (bands at 27 k-points) to 29 s (bands at 198 k-points) on 16 vCPUs (AMD EPYC), summing to 59 s.", "r²SCAN+SOC single point with band energies, 4 runs (8 atoms, 75 k-points): from 12 s (bands at 4 k-points) to 15 s (bands at 10 k-points) on 4 vCPUs (AMD EPYC), summing to 57 s.", "Gaussian-process model of a hybrid's correction to the bands, 3 runs: 2 s each on 4 vCPUs (Intel Xeon), summing to 6 s.", "HSE06+SOC single point with band energies, 2 runs (8 atoms, 75 k-points, light settings): 70 s (bands at 12 k-points) and 84 s (bands at 18 k-points) on 16 vCPUs (AMD EPYC).", "BoltzTraP2, band interpolation and Boltzmann transport (8 atoms, 18 bands, 332 irreducible k-points): 12 s on 4 vCPUs (Intel Xeon).", "BoltzTraP2, band interpolation and search for valleys (8 atoms, 18 bands, 332 irreducible k-points): 10 s on 4 vCPUs (Intel Xeon).", "Together these used 62 vCPU-minutes."]}}